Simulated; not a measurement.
{"formula": "Mg8Ni", "space_group": "I4/mmm", "property": "orbital make-up of the electronic states", "method": {"name": "r²SCAN, with Löwdin's projections of the states", "program": "our DFT code", "known_error": "In our tests on 61 crystals, our DFT code and VASP agreed within 0.05 eV on a centre and 1 point on a share nine times in ten, but another choice of orbitals often changes a share by 10 to 60% of itself, and typically moves a centre by 0.1 eV, or by 0.3 for an early metal's d and 0.7 for a metal's p."}, "notes": ["Our DFT code projects the states on free atoms' orbitals, made orthogonal by Löwdin's method, and our own script averages over energy, so counts and shares are approximate.", "A shell's centre is the mean energy of the middle 80% of its filled states, over all its element's atoms, and its marks are the means around their 10% and 90% points. Its count includes its share of the bonds, so a formally empty shell has one too.", "Energies are from the Fermi level, and states are counted down to −12 eV. A shell may have gaps between its marks, so its centre is a mean and needn't be a level. Weight in a distant band can pull a mark far out, and the centre too.", "Densities of states are of both spins, and are converged to about 5%, except beside narrow peaks and in dips. Those at the Fermi level are averaged over about 0.1 eV, so beside a steep edge they take in its tail."], "caution": "Some of these results are doubtful; see the notes after them.", "values": {"filled_shells": {"Ni 3d": {"electrons_per_atom": 9.2, "centre_eV": -1.52, "lower_mark_eV": -2.2, "upper_mark_eV": -0.9}}, "states_at_the_fermi_level_per_eV_per_atom": 0.35, "mean_states_per_eV_per_atom_in_ranges_from_the_fermi_level": {"−1.5 to 0 eV": 0.63, "−0.3 to 0 eV": 0.31, "0 to 0.3 eV": 0.39, "0 to 1.5 eV": 0.41}, "shares_at_the_fermi_level_percent": {"Ni 3d": 14, "the rest": 86}, "states_at_the_fermi_level_per_eV_per_atom_of_its_element": {"Ni 3d": 0.44}}, "structure": {"cell": {"a": 10.29, "c": 3.435}, "sites": [["Mg", "8h", 0.3521, 0.3521, 0], ["Mg", "8i", 0.3321, 0, 0], ["Ni", "2a", 0, 0, 0]], "relaxed_in": "r²SCAN", "starting_structure": "a calculated one from the Alexandria database"}, "ground_state": {"method": "r²SCAN", "program": "our DFT code", "energy_above_hull_meV_per_atom": 65, "magnetic_order": "none"}, "notes_on_the_results": {"notes": ["Within 1.5 eV of the Fermi level the density of states, per eV and atom and averaged over about 0.1 eV, is highest (1.59) at the lower end of that range. Within 1.5 eV of the Fermi level it is lowest (0.30) at −0.20 eV.", "The rest of the states lies in shells that aren't named, such as most elements' outer s, or in no orbital, as between the atoms. At the Fermi level it is so large that the named shells are a poor description. Most metals' empty p shells aren't projected on, so their neighbours' counts and shares take in part of that weight."]}, "run_times": {"this_property": ["Our DFT code, r²SCAN single point with density of states (9 atoms, 11×11×11 k-mesh, 20×20×20 k-mesh for the density of states): 36 s on 16 vCPUs (AMD EPYC)."]}}